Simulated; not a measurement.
{"formula": "Cs4CaSn3Cl12", "space_group": "Im-3m", "property": "electric field gradients and quadrupole couplings", "method": {"name": "r²SCAN+rVV10", "program": "dft", "known_error": "In our tests on 74 crystals, 83 quadrupole couplings of various elements lay typically 10% from the measured ones, and within 25% four times in five, though small ones can be far off."}, "notes": ["The gradients are for atoms at rest. Vzz is the tensor's principal value of largest size. A coupling is the size of eQVzz/h, for the isotope's tabulated quadrupole moment Q (Stone, IAEA, INDC(NDS)-0833, 2021). A site's number counts its element's sites in the structure's order.", "Spin–orbit coupling is left out, which can move the gradients at and beside Sn. In our tests it moved some heavy elements' by next to nothing, and Bi's in Bi₂Se₃ by over half.", "The remaining notes are on the crystal's structure and ground state.", "The gap of a halide in r²SCAN+rVV10 is typically 25 to 35% too narrow, by our tests.", "With spin–orbit coupling a gap in r²SCAN+rVV10 is usually too narrow, so it needn't be nearer the real one than the gap without."], "structure": {"cell": {"a": 10.986}, "sites": [["Cs", "8c", 0.25, 0.25, 0.25], ["Ca", "2a", 0, 0, 0], ["Sn", "6b", 0, 0.5, 0.5], ["Cl", "12d", 0.25, 0, 0.5], ["Cl", "12e", 0.2454, 0, 0]], "relaxed_in": "r²SCAN+rVV10", "starting_structure": "a calculated one from the Alexandria database"}, "values": {"sites": {"Cs": {"Vzz_1e21_V_per_m2": -0.58, "asymmetry": 0.0, "isotope": "133Cs", "quadrupole_coupling_size_MHz": 0.048, "highest_NQR_line_MHz": 0.01}, "Ca": {"Vzz_1e21_V_per_m2": 0.0}, "Sn": {"Vzz_1e21_V_per_m2": 4.76, "asymmetry": 0.0}, "Cl1": {"Vzz_1e21_V_per_m2": 9.55, "asymmetry": 0.0, "Vzz_axis": "along ⟨100⟩ (towards a neighbouring Sn)", "isotope": "35Cl", "quadrupole_coupling_size_MHz": 18.9, "highest_NQR_line_MHz": 9.43}, "Cl2": {"Vzz_1e21_V_per_m2": 5.87, "asymmetry": 0.0, "Vzz_axis": "along ⟨100⟩ (along its bonds to Ca and Sn)", "isotope": "35Cl", "quadrupole_coupling_size_MHz": 11.6, "highest_NQR_line_MHz": 5.8}}}, "ground_state": {"method": "r²SCAN+rVV10", "program": "dft", "energy_above_hull_meV_per_atom": 30, "magnetic_order": "none"}, "notes_on_the_results": {"notes": ["By Löwdin's projections, Cl1's p orbital along the axis of Vzz holds 1.68 electrons, and the two across it 1.89 each on average; Cl2's p orbital along the axis of Vzz holds 1.75 electrons, and the two across it 1.88 each on average. These counts move charge from anions to cations, so they compare only between sites with like neighbours, and to about 0.03 electron. In our tests such counts followed large changes of a gradient, but not always those of about 10%."]}, "run_times": {"this_property": ["r²SCAN+rVV10 single point with electric field gradients (20 atoms, 4×4×4 k-mesh): 26 s on 4 vCPUs (Intel Xeon).", "r²SCAN+rVV10 single point (20 atoms, 4×4×4 k-mesh): 38 s on 4 vCPUs (Intel Xeon).", "Together these used 4.3 vCPU-minutes."]}}